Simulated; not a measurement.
{"formula": "Sr12Bi4PN3", "space_group": "Im-3m", "property": "refractive index and optical absorption", "method": {"name": "r²SCAN with spin–orbit coupling, by independent particles, with the shift that would give HSE06's gap without the coupling, and without excitons, local fields or phonons", "program": "dft", "known_error": "In our tests it missed 15 measured gaps of compounds of Tl, Pb or Bi by 0.4 eV on average, mostly too low, and eight refractive indices were 4% too high."}, "notes": ["Each transition is smeared by 0.1 eV, which limits how well an onset is placed.", "The remaining notes are on the crystal's structure and ground state.", "The ground state's two gaps alone don't show whether spin–orbit coupling has inverted the bands.", "Without spin–orbit coupling, the gap in r²SCAN+rVV10 of a compound of Pb, Bi or Po can be far wider than the real one, as it is in PbTe and Bi₂Te₃.", "With spin–orbit coupling a gap in r²SCAN+rVV10 is usually too narrow, unless the bands are inverted, so it needn't be nearer the real one than the gap without."], "caution": "Some of these results are doubtful; see the notes after them.", "structure": {"cell": {"a": 10.656}, "sites": [["Sr", "12d", 0.25, 0, 0.5], ["Sr", "12e", 0.2653, 0, 0], ["Bi", "8c", 0.25, 0.25, 0.25], ["P", "2a", 0, 0, 0], ["N", "6b", 0, 0.5, 0.5]], "relaxed_in": "r²SCAN+rVV10", "starting_structure": "a calculated one from the Alexandria database"}, "values": {"refractive_index_at_long_wavelengths": 3.25, "electronic_permittivity": 10.5, "refractive_index_at_589_nm": 3.3, "abbe_number": null, "onset_of_direct_absorption_at_1_per_μm_eV": 0.55, "onset_above_band_gap_eV": 0.01, "onset_of_direct_absorption_at_10_per_μm_eV": 1.63, "direct_absorption_at_589_nm_per_μm": 21, "efficiency_of_an_ideal_solar_cell_0.5_μm_thick_by_direct_absorption_percent": 16.1}, "ground_state": {"method": "r²SCAN+rVV10", "program": "dft", "energy_above_hull_meV_per_atom": 39, "magnetic_order": "none"}, "notes_on_the_results": {"notes": ["Every transition is moved up by 0.16 eV, which without the coupling would make the least direct gap 0.78 eV, as in HSE06. The coupling narrows r²SCAN's least direct gap by 0.25 eV, to 0.37 eV, which the shift makes 0.54 eV. It narrows r²SCAN's band gap by 0.25 eV, and the same change turns the 0.78 eV in HSE06 into 0.54 eV.", "Up to 8 eV, the mean ε₂, smoothed, has a peak of 13 at 3.9 eV.", "Light of 589 nm lies above the direct gap, so the index there is the real part of a complex one, which we haven't tested and which can change fast with the wavelength. The index doesn't rise from 656 nm to 486, where it is 3.42 and 3.20, so it has no Abbe number.", "Sunlight (AM1.5G) offers 65.5 mA/cm² above the band gap of 0.54 eV, of which a film 500 nm thick on a mirror, with no reflection at its front, absorbs 63.7. With only the radiative loss of a perfect absorber with that gap, a film's efficiency would be 16.1%.", "Without the coupling, by the same functional and shift, absorption would reach 1 per μm at 0.82 eV, which is 0.04 eV above its band gap of 0.78 eV; at 589 nm the absorption would be 19 per μm and the index 3.61; a film's efficiency would be 24.7%."]}, "run_times": {"this_property": ["r²SCAN single point, 2 runs (20 atoms): 12 s (3×3×3 k-mesh) and 22 s (4×4×4 k-mesh) on 4 vCPUs (Intel Xeon).", "r²SCAN single point with band energies (20 atoms, 32 k-points, bands at 19 k-points): 15 s on 16 vCPUs (AMD EPYC).", "r²SCAN single point with band energies (20 atoms, 32 k-points, bands at 2 k-points): 22 s on 4 vCPUs (Intel Xeon).", "HSE06 single point (20 atoms, 3×3×3 k-mesh): 66 s on 16 vCPUs (Intel Xeon).", "r²SCAN+SOC single point with band energies (20 atoms, 3×3×3 k-mesh, with a search for the band edges): 6.5 min on 16 vCPUs (AMD EPYC).", "r²SCAN+SOC ground state and band symmetries (20 atoms, 4×4×4 k-mesh): 2.9 min on 16 vCPUs (Intel Xeon).", "r²SCAN+SOC single point with independent-particle optics (20 atoms, 32 k-points, 864-point k-mesh for the optics, 332 empty bands): 47 min on 16 vCPUs (Intel Xeon).", "r²SCAN single point with independent-particle optics (20 atoms, 32 k-points, 864-point k-mesh for the optics, 166 empty bands): 2.9 min on 16 vCPUs (Intel Xeon).", "r²SCAN single point with independent-particle optics (20 atoms, 4×4×4 k-mesh, 166 empty bands): 10 min on 4 vCPUs (Intel Xeon).", "Together these used 17 vCPU-hours."]}}